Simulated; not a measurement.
{"formula": "TbAuGe", "space_group": "P6_3mc", "property": "Seebeck coefficient against doping and temperature", "of": {"carriers": "electrons"}, "method": {"name": "Boltzmann equation at a constant relaxation time, on r²SCAN's bands with spin–orbit coupling", "program": "VASP 6.6.1 and BoltzTraP2 26.3.1", "known_error": "In our tests on six undoped semimetals at 300 K, it had the wrong sign in four, and missed the measured coefficients by 9 to 177 μV/K. In later tests with our DFT code on ScAs and WSi₂, whose bands overlap by over 1 eV, it had the right signs, and missed their small coefficients by up to 7 μV/K. Our only test on a doped crystal whose bands overlap by over 0.1 eV in r²SCAN was Cu₃SbSe₄, which is really a semiconductor, and there it missed measured coefficients by up to 340 μV/K."}, "notes": ["The bands are VASP's, with its own PAW files, since our DFT code can't give spin–orbit coupling with the PAW files that we made to hold 4f in the core. So their gap without the coupling can differ from the ground state's.", "BoltzTraP2 interpolated the bands from 720 k-points that symmetry leaves distinct, and misses further points near the edges by about 2 meV.", "Each mass is that of one parabolic band with as many electrons and the same conductivity or Seebeck coefficient. Those are of the electrons alone, and count the undoped crystal's own among them.", "The values without an axis are for grains of all orientations side by side.", "While one sign of carrier conducts, the coefficient depends on how the relaxation time changes with energy, and not on its length. The second set of values has scattering in proportion to the density of states, which in doped crystals missed measurements by more, nearly always falling short, and sometimes had the wrong sign. Among undoped semimetals it had the measured sign in CoSi, NbP, NbAs, TaAs and ScAs, but on r²SCAN's bands not in Fe₂VAl.", "Doping only moves the Fermi level in the static crystal's bands, which is crude at 10²¹ per cm³. Phonon drag and polarons are left out, and whether the crystal can be so doped or so heated isn't calculated.", "The remaining notes are on the crystal's structure and ground state.", "Tb is calculated as trivalent, with its 4f electrons held in the core, so their moment and levels are left out. Its PAW file is pslibrary's, regenerated with an added f projector that was set by agreement with VASP.", "The ground state's values with spin–orbit coupling are our DFT code's without it, plus the changes that VASP finds in r²SCAN, since our DFT code can't add it with our PAW files that hold 4f electrons in the core."], "caution": "Some of these results are doubtful; see the notes after them.", "structure": {"cell": {"a": 4.429, "c": 7.402}, "sites": [["Tb", "2a", 0, 0, 0], ["Au", "2b", "1/3", "2/3", 0.215], ["Ge", "2b", "1/3", "2/3", 0.791]], "relaxed_in": "r²SCAN", "starting_structure": "a calculated one from the Materials Project"}, "values": {"net_doping_per_cm3": [1e+18, 1e+19, 1e+20, 1e+21], "seebeck_coefficient_microvolt_per_K": {"300 K": [-32, -34, -45, -64], "600 K": [-24, -25, -37, -82], "900 K": [-13, -14, -24, -79]}, "seebeck_coefficient_with_scattering_by_density_of_states_microvolt_per_K": {"300 K": [99, 101, 118, 107], "600 K": [58, 59, 70, 125], "900 K": [44, 45, 51, 97]}, "seebeck_coefficient_by_axis_microvolt_per_K": {"a": {"300 K": [-31, -32, -42, -57], "600 K": [-19, -20, -30, -69], "900 K": [-7, -8, -16, -62]}, "c": {"300 K": [-42, -44, -59, -96], "600 K": [-48, -50, -69, -136], "900 K": [-40, -41, -58, -137]}}, "conductivity_over_relaxation_time_1e18_per_ohm_m_s": {"300 K": [27, 27, 29, 48], "600 K": [32, 32, 33, 47], "900 K": [39, 39, 39, 48]}, "conductivity_over_relaxation_time_by_axis_1e18_per_ohm_m_s": {"a": {"300 K": [35, 35, 37, 60], "600 K": [40, 41, 41, 56], "900 K": [47, 47, 47, 56]}, "c": {"300 K": [12, 12, 13, 25], "600 K": [16, 16, 17, 29], "900 K": [22, 22, 22, 32]}}, "undoped_seebeck_coefficient_microvolt_per_K": {"300 K": -32, "600 K": -24, "900 K": -13}, "undoped_seebeck_coefficient_with_scattering_by_density_of_states_microvolt_per_K": {"300 K": 99, "600 K": 58, "900 K": 44}, "undoped_seebeck_coefficient_by_axis_microvolt_per_K": {"a": {"300 K": -30, "600 K": -19, "900 K": -7}, "c": {"300 K": -42, "600 K": -48, "900 K": -40}}, "undoped_conductivity_over_relaxation_time_1e18_per_ohm_m_s": {"300 K": 27, "600 K": 32, "900 K": 39}, "undoped_conductivity_over_relaxation_time_by_axis_1e18_per_ohm_m_s": {"a": {"300 K": 35, "600 K": 40, "900 K": 47}, "c": {"300 K": 12, "600 K": 16, "900 K": 22}}, "undoped_carriers_of_each_sign_per_cm3": {"300 K": 1.8e+20, "600 K": 2.4e+20, "900 K": 3.3e+20}, "fermi_level_above_the_conduction_band_bottom_eV": {"300 K": [0.01, 0.01, 0.02, 0.08], "600 K": [-0.05, -0.05, -0.03, 0.05], "900 K": [-0.1, -0.1, -0.08, 0.01]}, "conductivity_mass_in_electron_masses": {"300 K": [0.87, 0.87, 0.88, 0.98], "600 K": [1.0, 1.0, 1.1, 1.1], "900 K": [1.2, 1.2, 1.2, 1.3]}, "seebeck_mass_in_electron_masses": {"300 K": [4.5, 4.5, 4.6, 4.5], "600 K": [4.2, 4.2, 4.2, 4.1], "900 K": [3.9, 3.9, 3.8, 3.7]}, "highest_power_factor_over_relaxation_time_1e10_W_per_m_K2_s": {"300 K": 20, "600 K": 32, "900 K": 30}, "doping_at_that_power_factor_per_cm3": {"300 K": 1e+21, "600 K": 1e+21, "900 K": 1e+21}, "seebeck_coefficient_at_that_power_factor_microvolt_per_K": {"300 K": -64, "600 K": -82, "900 K": -79}, "overlap_of_these_bands_eV": 0.42}, "ground_state": {"method": "r²SCAN", "program": "our DFT code", "energy_above_hull_meV_per_atom": 0, "magnetic_order_without_4f_moments": "none"}, "notes_on_the_results": {"notes": ["The undoped crystal's own electrons and holes change the coefficient by 10 μV/K or more up to 10²¹ per cm³ at 300 K, up to 10²¹ at 600 K and up to 10²¹ at 900 K, and the second set's often at heavier doping and lower temperature too. Those values hang on the overlap, and on giving electrons and holes the same relaxation time. r²SCAN can close a real gap. In our DFT code and without spin–orbit coupling, HSE06 gives these bands no gap.", "The bands have an overlap of 0.42 eV, against an overlap of 0.42 eV without spin–orbit coupling. A narrow gap or an overlap can change much with the method, and these results with it. The 4f electrons of Tb are held in the core. That leaves out their moments, which would scatter the carriers, and their levels, which may lie in the gap and trap them.", "Within 0.3 eV of their bottom, the conduction bands have minima at a point near k = (0.39, 0, 0) (6 valleys), at a point near k = (0, 0, 0.27) (2 valleys, 0.07 eV higher) and at a point near k = (0.49, 0.02, 0.17) (6 valleys, 0.18 eV higher). Here k is in the reciprocal axes of the conventional cell. Valleys with a barrier of under 15 meV between them count as one.", "If the real crystal has a gap, even HSE06 may leave it too narrow or closed, since the structure was relaxed without one, which can move the bonds that set it.", "The undoped values hang on the overlap, and the coefficient above all on the assumption that electrons and holes have the same relaxation time. At 300, 600 and 900 K the two sets disagree even in its sign, so the bands alone don't settle it.", "The highest power factor is sought among the dopings of 10¹⁷ to 10²¹ per cm³ that give the coefficient the carriers' own sign, and leave the Fermi level within 0.5 eV of the overlap. At 300, 600 and 900 K it is still rising at one of those limits. At 300, 600 and 900 K its coefficient is under 100 μV/K in size, so the carriers' own conduction of heat would leave a poor thermoelectric."]}, "run_times": {"this_property": ["VASP, r²SCAN single point, 2 runs (6 atoms): 38 s (48 k-points, light settings) and 3.2 min (486 k-points) on 4 vCPUs.", "VASP, r²SCAN single point with band energies, 2 runs (6 atoms, 486 k-points): 56 s (bands at 14 k-points) and 5.7 min (bands at 383 k-points) on 16 vCPUs.", "VASP, r²SCAN+SOC single point with band energies, 4 runs (6 atoms, 600 k-points): from 15 min (bands at 36 k-points) to 50 min (bands at 250 k-points) on 16 vCPUs, summing to 2.5 h.", "BoltzTraP2, band interpolation and Boltzmann transport (6 atoms, 20 bands, 720 irreducible k-points): 36 s on 4 vCPUs (Intel Xeon).", "BoltzTraP2, band interpolation and search for valleys (6 atoms, 20 bands, 720 irreducible k-points): 29 s on 4 vCPUs (Intel Xeon).", "Together these used 43 vCPU-hours."]}}